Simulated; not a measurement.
{"formula": "YSc2Sb", "space_group": "Cmcm", "property": "orbital make-up of the electronic states", "method": {"name": "r²SCAN+rVV10, with Löwdin's projections of the states", "program": "our DFT code", "known_error": "In our tests on 61 crystals, our DFT code and VASP agreed within 0.05 eV on a centre and 1 point on a share nine times in ten, but another choice of orbitals often changes a share by 10 to 60% of itself, and typically moves a centre by 0.1 eV, or by 0.3 for an early metal's d and 0.7 for a metal's p."}, "notes": ["Our DFT code projects the states on free atoms' orbitals, made orthogonal by Löwdin's method, and our own script averages over energy, so counts and shares are approximate.", "A shell's centre is the mean energy of the middle 80% of its filled states, over all its element's atoms, and its marks are the means around their 10% and 90% points. Its count includes its share of the bonds, so a formally empty shell has one too.", "Energies are from the Fermi level, and states are counted down to −17 eV. A shell may have gaps between its marks, so its centre is a mean and needn't be a level. Weight in a distant band can pull a mark far out, and the centre too.", "Densities of states are of both spins, and are converged to about 5%, except beside narrow peaks and in dips. Those at the Fermi level are averaged over about 0.1 eV, so beside a steep edge they take in its tail.", "The rest of the states lies in shells that aren't named, such as most elements' outer s, or in no orbital, as between the atoms. Most metals' empty p shells aren't projected on, so their neighbours' counts and shares take in part of that weight.", "The d shells of Y and Sc are wide enough to take in part of the neighbours' states, so their weight in the filled states and at the Fermi level can be too high.", "These states are calculated without spin–orbit coupling, which would split Sb 5p.", "The remaining notes are on the crystal's structure and ground state.", "r²SCAN+rVV10 can give a metal moments that are too large, or that the real one lacks, and can choose the wrong order."], "structure": {"cell": {"a": 4.312, "b": 21.345, "c": 4.407}, "sites": [["Y", "4c", 0, 0.1934, 0.25], ["Sc", "4c", 0, 0.5577, 0.25], ["Sc", "4c", 0, 0.9445, 0.25], ["Sb", "4c", 0, 0.3406, 0.25]], "relaxed_in": "r²SCAN+rVV10", "starting_structure": "a calculated one from the Alexandria database"}, "values": {"filled_shells": {"Y 4d": {"electrons_per_atom": 2.2, "centre_eV": -1.92, "lower_mark_eV": null, "upper_mark_eV": -0.2}, "Sc 3d": {"electrons_per_atom": 1.9, "centre_eV": -1.09, "lower_mark_eV": -3.1, "upper_mark_eV": -0.3}, "Sb 5s": {"electrons_per_atom": 1.5, "centre_eV": -9.95, "lower_mark_eV": -10.3, "upper_mark_eV": -8.7}, "Sb 5p": {"electrons_per_atom": 3.9, "centre_eV": -3.2, "lower_mark_eV": -4.5, "upper_mark_eV": -1.9}}, "states_at_the_fermi_level_per_eV_per_atom": 0.56, "mean_states_per_eV_per_atom_in_ranges_from_the_fermi_level": {"−1.5 to 0 eV": 0.79, "−0.3 to 0 eV": 0.76, "0 to 0.3 eV": 0.85, "0 to 1.5 eV": 0.98}, "shares_at_the_fermi_level_percent": {"Sc 3d": 51, "Y 4d": 38, "Sb 5p": 3, "the rest": 8}, "states_at_the_fermi_level_per_eV_per_atom_of_its_element": {"Y 4d": 0.85, "Sc 3d": 0.58, "Sb 5s": 0.004, "Sb 5p": 0.062}}, "ground_state": {"method": "r²SCAN+rVV10", "program": "our DFT code", "energy_above_hull_meV_per_atom": 16, "magnetic_order": "antiferromagnetic"}, "notes_on_the_results": {"notes": ["Part of Y 4d lies far down, among the s bands, which pull its lower mark down to −6.4 eV, so that isn't given as a value.", "Within 1.5 eV of the Fermi level the density of states, per eV and atom and averaged over about 0.1 eV, is highest (1.20) at +1.15 eV. Within 1.5 eV of the Fermi level it is lowest (0.41) at the lower end of that range."]}, "run_times": {"this_property": ["Our DFT code, r²SCAN+rVV10 single point with density of states (16 atoms, 160 k-points, 720-point k-mesh for the density of states, spin-polarised): 2.0 min on 16 vCPUs (AMD EPYC)."]}}